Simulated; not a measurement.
{"formula": "Nb4SiB", "space_group": "P4/mcc", "property": "orbital make-up of the electronic states", "method": {"name": "r²SCAN, with Löwdin's projections of the states", "program": "our DFT code", "known_error": "In our tests on 61 crystals, our DFT code and VASP agreed within 0.05 eV on a centre and 1 point on a share nine times in ten, but another choice of orbitals often changes a share by 10 to 60% of itself, and typically moves a centre by 0.1 eV, or by 0.3 for an early metal's d and 0.7 for a metal's p."}, "notes": ["Our DFT code projects the states on free atoms' orbitals, made orthogonal by Löwdin's method, and our own script averages over energy, so counts and shares are approximate.", "A shell's centre is the mean energy of the middle 80% of its filled states, over all its element's atoms, and its marks are the means around their 10% and 90% points. Its count includes its share of the bonds, so a formally empty shell has one too.", "Energies are from the Fermi level, and states are counted down to −17 eV. A shell may have gaps between its marks, so its centre is a mean and needn't be a level. Weight in a distant band can pull a mark far out, and the centre too.", "Densities of states are of both spins, and are converged to about 5%, except beside narrow peaks and in dips. Those at the Fermi level are averaged over about 0.1 eV, so beside a steep edge they take in its tail.", "The rest of the states lies in shells that aren't named, such as most elements' outer s, or in no orbital, as between the atoms. Most metals' empty p shells aren't projected on, so their neighbours' counts and shares take in part of that weight."], "structure": {"cell": {"a": 5.987, "c": 5.019}, "sites": [["Nb", "8m", 0.1811, 0.3516, 0], ["Si", "2a", 0, 0, 0.25], ["B", "2c", 0.5, 0.5, 0.25]], "relaxed_in": "r²SCAN", "starting_structure": "a calculated one from the Alexandria database"}, "values": {"filled_shells": {"Nb 4d": {"electrons_per_atom": 4.2, "centre_eV": -2.3, "lower_mark_eV": -5.3, "upper_mark_eV": -0.7}, "Si 3p": {"electrons_per_atom": 2.8, "centre_eV": -3.82, "lower_mark_eV": -7.3, "upper_mark_eV": -1.7}, "B 2p": {"electrons_per_atom": 2.5, "centre_eV": -3.1, "lower_mark_eV": -5.6, "upper_mark_eV": -1.3}}, "states_at_the_fermi_level_per_eV_per_atom": 0.44, "mean_states_per_eV_per_atom_in_ranges_from_the_fermi_level": {"−1.5 to 0 eV": 0.6, "−0.3 to 0 eV": 0.47, "0 to 0.3 eV": 0.43, "0 to 1.5 eV": 0.54}, "shares_at_the_fermi_level_percent": {"Nb 4d": 87, "B 2p": 3, "Si 3p": 3, "the rest": 7}, "states_at_the_fermi_level_per_eV_per_atom_of_its_element": {"Nb 4d": 0.58, "Si 3p": 0.067, "B 2p": 0.089}}, "ground_state": {"method": "r²SCAN", "program": "our DFT code", "energy_above_hull_meV_per_atom": 42, "magnetic_order": "none"}, "notes_on_the_results": {"notes": ["Within 1.5 eV of the Fermi level the density of states, per eV and atom and averaged over about 0.1 eV, is highest (0.96) at the lower end of that range. Within 1.5 eV of the Fermi level it is lowest (0.34) at +0.35 eV."]}, "run_times": {"this_property": ["Our DFT code, r²SCAN single point with density of states (12 atoms, 252 k-points, 1,573-point k-mesh for the density of states): 15 s on 16 vCPUs (AMD EPYC)."]}}